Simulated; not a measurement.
{"formula": "K4BeP2", "space_group": "R-3m", "property": "point defect", "of": {"defect": "Si on P's site"}, "method": {"name": "r²SCAN+rVV10 supercell at one k-point, searched from several starting structures in PBEsol, corrected for its size, and set against HSE06's band edges", "program": "VASP 6.6.1, with our DFT code for the band edges and the permittivity, and pydefect 0.10.1 for the correction", "known_error": "Twenty-four acceptors' levels were 0.26 eV from measured ones on average, and mostly too deep, and localised holes were up to 0.8 eV too deep; formation energies were 0.5 eV off for Schottky and Frenkel pairs, nearly all in halides, and a like calculation of neutral oxygen vacancies was 0.8 eV off."}, "notes": ["Charges from +1 to −1 were calculated, in a supercell of 56 atoms whose images lie 11.1 Å apart. There, at one mean-value k-point, away from Γ, VASP relaxed eight defect structures with PBEsol, and then, with r²SCAN+rVV10, the best at each charge that the defect held. A relaxation stops, often at its first step in the second functional, once it is predicted to gain under 4 meV more in the first or 8 meV in the second, and that gain is counted. One that runs out of steps may have up to 50 meV left. The size correction (after Kumagai and Oba) uses a static permittivity of 6.4 to 10.0 by axis.", "Each charge's spin was chosen at a k-point that splits degenerate levels, and in PBEsol unless another came close there, so a higher one may be the true one. Only the nearest neighbours are listed, so longer bonds may be left out.", "The remaining notes are on the crystal's structure and ground state.", "The gap in r²SCAN+rVV10 is typically 20 to 30% too narrow, by our tests."], "caution": "Some of these results are doubtful; see the notes after them.", "values": {"host_band_gap_eV": 1.89, "stable_charges": [1, 0, -1], "transition_levels": [{"charges": "+1/0", "above_valence_band_eV": null, "below_conduction_band_eV": null}, {"charges": "0/-1", "above_valence_band_eV": 1.71, "below_conduction_band_eV": 0.18, "kind": "hole localised at the defect"}], "formation_energy_with_fermi_level_at_valence_band_top_eV": {"+1": 0.84, "0": 0.97, "-1": 2.68}, "formation_energy_with_fermi_level_in_mid_gap_eV": 0.97, "growth_for_these_energies": {"favours_the_defect": "most", "chemical_potentials_from_elements_at_0_K_eV": {"Si": -0.29, "P": -1.8}, "in_equilibrium_with": ["elemental Be", "elemental K", "solid KSi from the Materials Project"]}, "unpaired_electrons": {"+1": 2, "0": 1, "-1": 0}}, "structure": {"cell": {"a": 5.529, "c": 25.056}, "sites": [["K", "6c", 0, 0, 0.2085], ["K", "6c", 0, 0, 0.3761], ["Be", "3a", 0, 0, 0], ["P", "6c", 0, 0, 0.0791]], "relaxed_in": "r²SCAN+rVV10", "starting_structure": "a measured one from the Crystallography Open Database"}, "ground_state": {"method": "r²SCAN+rVV10", "program": "our DFT code", "energy_above_hull_meV_per_atom": 0, "magnetic_order": "none"}, "notes_on_the_results": {"notes": ["Aligned by the mean electrostatic potential, HSE06's valence-band top lies 0.25 eV below r²SCAN+rVV10's, and its conduction-band bottom 0.12 eV above r²SCAN+rVV10's, whose gap is 1.51 eV with the supercell's settings. Unless it is said below, a deep level stays put while those edges move, so its depth changes by that edge's shift.", "The level (+1/0) isn't settled, since if the localised hole comes out too deep, it comes out too near the valence band. The crossing (+1/−1) doesn't depend on that, and lies 0.92 eV above the valence-band top. At the level (0/−1) the hole is localised on a single Si (one with 1 Be and 7 K neighbours). Its energy is taken from the orbital that it empties, in the distorted cell with that orbital filled, since r²SCAN would spread it out, and moves with the valence-band top from r²SCAN to HSE06. In our tests holes that spread this far over their neighbours came out 0.2 to 0.3 eV too deep in a cell of the usual size.", "At a charge of −1, it has 1 Be at 2.09 Å, where P had 1 Be at 1.98 Å. At a charge of +1, with two unpaired electrons and 46% of the atoms' spin on one Si, it has 1 Be at 2.14 Å, where P had 1 Be at 1.98 Å. At a charge of 0 the defect has the localised hole. 35% of its orbital is on one Si, with 22% in all on two K and 9% on one P nearby. The Si's bond to Be, of 2.09 Å, lengthens by 0.02 Å, and its 7 bonds to K, of 3.28 to 3.41 Å, change by between −0.01 and +0.08 Å.", "The following capture's numbers are only for information, and aren't settled, since the carrier is loosely trapped, and in GaN such a one's emission came out 0.8 eV too low. At a charge of 0 the defect can capture an electron from the conduction-band bottom, which frees 0.18 eV. The atoms then move, by 1.8 amu^½ Å in mass-weighted distance, and give 0.25 eV to phonons, which is more than that, so it gives off no light. Of that relaxation, 0.15 eV is the correction for the cell's size, mostly for the ions' polarisation beyond it. The motion and its forces are only those within the cell. By the forces that set off that motion, the phonons' mean energy is 45 meV, and so the Huang–Rhys factor is 5.6. The two states' parabolas cross 0.01 eV up, which is the classical barrier to capture without light. Any error in HSE06's gap passes into these energies.", "Whether the perfect crystal traps a hole as deeply isn't known.", "These numbers aren't settled, and are only for information. Counted from the valence-band top, the runs put the level (+1/0) at 0.13 eV."]}, "run_times": {"this_property": ["Our DFT code, r²SCAN single point, 2 runs (7 atoms): 3 s (49 k-points) and 6 s (196 k-points) on 4 vCPUs (AMD EPYC).", "Our DFT code, r²SCAN single point with band energies, 2 runs (7 atoms, 49 k-points): 3 s (bands at 9 k-points) and 7 s (bands at 36 k-points) on 4 vCPUs (AMD EPYC).", "Our DFT code, HSE06 single point with band energies (7 atoms, 49 k-points, bands at 1 k-point): 20 s on 16 vCPUs (Intel Xeon).", "Our DFT code, r²SCAN single point with band energies (7 atoms, 108 k-points, bands at 4 k-points): 5 s on 4 vCPUs (Intel Xeon).", "Our DFT code, r²SCAN DFPT Γ-point phonons, permittivity and Born charges with their ground state (7 atoms, 108 k-points, further k-points of its own for the field's response): 24 s on 16 vCPUs (Intel Xeon).", "pydefect, finite-size charge corrections, 14 runs: 2 to 3 s each on 4 vCPUs (AMD EPYC), summing to 33 s.", "Its runs, timed or not, include those on the perfect crystal, and any on an element, but not those behind its hull of competing phases."]}}